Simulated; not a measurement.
{"formula": "Hf2Pd2Zn3", "space_group": "C2/m", "property": "relaxed structure and formation energy", "method": {"name": "r²SCAN", "program": "dft", "known_error": "On alloys and other crystals with few anions or none in our tests, it missed measured formation enthalpies by 0.05 eV per atom and volumes by 1.5% on average. Its competing phases and elements may have used any of our builds. Put on one zero, their energies agreed within 0.13 meV per atom in nine of ten, but about one magnetic run in fifty ended in another state."}, "notes": ["A learned potential took the relaxation's first steps, and DFT finished it. No distortion of lower symmetry was looked for, except any that an order of spins or orbitals brings, so the crystal may be unstable against one.", "The values with spin–orbit coupling rest on a further run, with no atom moved. All the others leave it out.", "The hull is built from a list of measured and predicted phases of these elements, in the same method. Most of those were relaxed by a learned potential and then loosely by DFT, which in a few left the potential's cell as it was.", "In our tests the cohesive energies of 22 transition metals missed by 0.4 eV per atom on average, and a compound carries its elements' errors in proportion.", "The states at the Fermi level are averaged over about 0.1 eV.", "A label such as Zn1 counts that element's sites, in the structure's order.", "The formation energy is relative to hcp Hf, fcc Pd (ferromagnetic in r²SCAN, unlike the real metal; the moments lower that metal by about 10 meV per Pd atom) and hcp Zn.", "Our list of phases has no other structure of this formula, so none was compared."], "values": {"formation_energy_eV_per_atom": -0.501, "energy_above_hull_meV_per_atom": 22, "cohesive_energy_eV_per_atom": 4.12, "band_gap_eV": 0.0, "states_at_fermi_level_per_eV_per_atom": 0.42, "unenhanced_sommerfeld_coefficient_mJ_per_K2_per_mol_of_atoms": 0.99, "density_g_per_cm3": 11.04, "volume_Å3_per_atom": 16.46, "magnetic_order": "none", "formation_energy_with_spin_orbit_eV_per_atom": -0.5, "band_gap_with_spin_orbit_eV": 0.0, "states_at_fermi_level_with_spin_orbit_per_eV_per_atom": 0.42, "dimensions_of_bonding": 3, "is_polar": false, "nearest_neighbours_Å": {"Zn–Zn": 2.43, "Pd–Zn": 2.56, "Hf–Pd": 2.74}, "neighbours": {"Hf": "4 Pd (1 at 2.74, 1 at 2.77 and 2 at 2.81 Å), 8 Zn at 2.91 to 3.15 Å and 3 Hf (1 at 3.47 and 2 at 3.60 Å) [1 more Pd at 3.54 Å]", "Pd": "5 Zn (1 at 2.56, 2 at 2.62 and 2 at 2.68 Å), 4 Hf (1 at 2.74, 1 at 2.77 and 2 at 2.81 Å) and 1 Pd at 3.02 Å", "Zn1": "2 Zn at 2.54 Å, 4 Pd at 2.62 Å and 6 Hf (2 at 3.05 and 4 at 3.15 Å)", "Zn2": "2 Zn at 2.43 and 2.54 Å, 3 Pd (1 at 2.56 and 2 at 2.68 Å) and 5 Hf (1 at 2.91, 2 at 2.94 and 2 at 3.09 Å)"}, "lowest_mixture_of_other_formulas": [{"formula": "HfPd2Zn", "space_group": "Pmmn", "share_of_atoms": 0.571, "formation_energy_eV_per_atom": -0.699, "structure_is_from": "OQMD"}, {"formula": "HfZn2", "space_group": "Fd-3m", "share_of_atoms": 0.429, "formation_energy_eV_per_atom": -0.288, "structure_is_from": "the Materials Project"}], "energy_above_that_mixture_meV_per_atom": 22}, "structure": {"cell": {"a": 9.127, "b": 4.291, "c": 6.279, "beta": 110.45}, "sites": [["Hf", "4i", 0.3542, 0, 0.2342], ["Pd", "4i", 0.3504, 0, 0.7962], ["Zn", "2a", 0, 0, 0], ["Zn", "4i", 0.1097, 0, 0.4322]], "relaxed_in": "r²SCAN", "before_relaxation": {"source": "a calculated one from the Alexandria database", "space_group": "C2/m", "cell": {"a": 9.143, "b": 4.322, "c": 6.376, "beta": 110.31}, "sites": [["Hf", "4i", 0.355, 0, 0.2331], ["Pd", "4i", 0.349, 0, 0.7986], ["Zn", "2a", 0, 0, 0], ["Zn", "4i", 0.1109, 0, 0.4322]]}}, "notes_on_the_results": {"notes": ["No lower state came from starting with parallel or opposed spins."]}, "run_times": {"relaxation_and_ground_state": ["The learned potential PET-MAD, first guess at the structure, which DFT may not use (7 atoms): 80 s on 4 vCPUs (AMD EPYC).", "r²SCAN single point, 6 runs (7 atoms): from 14 s (288 k-points, light settings) to 32 s (288 k-points, spin-polarised, light settings) on 4 vCPUs (AMD EPYC), summing to 2.2 min.", "r²SCAN single point, 5 runs: from 11 s (7 atoms, 864 k-points) to 17 s (14 atoms, 144 k-points, spin-polarised, light settings) on 16 vCPUs (AMD EPYC), summing to 73 s.", "r²SCAN relaxation, 2 runs (7 atoms): 12 s (384 k-points, 6 steps) and 19 s (864 k-points, 4 steps) on 16 vCPUs.", "r²SCAN single point with band energies (7 atoms, 400 k-points, bands at 540 k-points): 11 s on 16 vCPUs (AMD EPYC).", "r²SCAN single point with density of states (7 atoms, 196 k-points, 1,568-point k-mesh for the density of states): 9 s on 16 vCPUs (AMD EPYC).", "r²SCAN+SOC single point with density of states (7 atoms, 196 k-points, 1,568-point k-mesh for the density of states): 38 s on 16 vCPUs (AMD EPYC).", "Together these used 57 vCPU-minutes."]}}